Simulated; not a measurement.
{"formula": "ScPd4Zn3", "space_group": "R-3m", "property": "electric field gradients and quadrupole couplings", "method": {"name": "r²SCAN", "program": "our DFT code", "known_error": "In our tests on 74 crystals, 83 quadrupole couplings of various elements lay typically 10% from the measured ones, and within 25% four times in five, though small ones can be far off."}, "notes": ["The gradients are for atoms at rest. Vzz is the tensor's principal value of largest size. A coupling is the size of eQVzz/h, for the isotope's tabulated quadrupole moment Q (Stone, IAEA, INDC(NDS)-0833, 2021). A site's number counts its element's sites in the structure's order."], "caution": "Some of these results are doubtful; see the notes after them.", "values": {"sites": {"Sc": {"Vzz_1e21_V_per_m2": 0.07, "asymmetry": 0.0, "Vzz_axis": "along c (towards a neighbouring Pd)", "isotope": "45Sc", "quadrupole_coupling_size_MHz": 0.353, "highest_NQR_line_MHz": 0.076}, "Pd1": {"Vzz_1e21_V_per_m2": 4.85, "asymmetry": 0.0, "isotope": "105Pd", "quadrupole_coupling_size_MHz": 77.5, "highest_NQR_line_MHz": 23.2}, "Pd2": {"Vzz_1e21_V_per_m2": -3.54, "asymmetry": 0.0, "isotope": "105Pd", "quadrupole_coupling_size_MHz": 56.5, "highest_NQR_line_MHz": 16.9}, "Zn1": {"Vzz_1e21_V_per_m2": -1.23, "asymmetry": 0.0, "isotope": "67Zn", "quadrupole_coupling_size_MHz": 3.63, "highest_NQR_line_MHz": 1.09}, "Zn2": {"Vzz_1e21_V_per_m2": 0.38, "asymmetry": 0.0, "isotope": "67Zn", "quadrupole_coupling_size_MHz": 1.13, "highest_NQR_line_MHz": 0.34}}}, "structure": {"cell": {"a": 4.385, "c": 21.346}, "sites": [["Sc", "3a", 0, 0, 0], ["Pd", "6c", 0, 0, 0.1275], ["Pd", "6c", 0, 0, 0.3799], ["Zn", "3b", 0, 0, 0.5], ["Zn", "6c", 0, 0, 0.2509]], "relaxed_in": "r²SCAN", "starting_structure": "a calculated one from the Alexandria database"}, "ground_state": {"method": "r²SCAN", "program": "our DFT code", "energy_above_hull_meV_per_atom": 18, "magnetic_order": "none"}, "notes_on_the_results": {"notes": ["At Sc, a coarser mesh of k-points changes the gradient by 13%.", "The gradient at Pd1 and Pd2 is what is left of large parts that cancel. In our repeats of gradients over 0.3 × 10²¹ V/m² that passed our other checks, our DFT code's and VASP's sizes differed by over a quarter at 3 of 36 sites of Pd and 12 of 55 of Pt.", "At Pd1, Pd2, Zn1 and Zn2, a coarser mesh of k-points may change the gradient by up to a quarter, or by 0.04 × 10²¹ V/m² where it is small."]}, "run_times": {"this_property": ["Our DFT code, r²SCAN single point with electric field gradients, 2 runs (8 atoms): 11 s (1,728 k-points) and 18 s (4,000 k-points) on 16 vCPUs (AMD EPYC)."]}}